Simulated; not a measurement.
{"material": "KTa₀.₇₅Nb₀.₂₅O₃/Ba₀.₅Sr₀.₅Zr₀.₂₅Ti₀.₇₅O₃ on Ba₀.₅Sr₀.₅Zr₀.₂₅Ti₀.₇₅O₃(001)", "family": "junctions of perovskite oxides", "design": {"substrate": "Ba0.5Sr0.5Zr0.25Ti0.75O3", "face": "001", "first": "KTa0.75Nb0.25O3", "second": "Ba0.5Sr0.5Zr0.25Ti0.75O3"}, "junction": "KTa₀.₇₅Nb₀.₂₅O₃/Ba₀.₅Sr₀.₅Zr₀.₂₅Ti₀.₇₅O₃ on Ba₀.₅Sr₀.₅Zr₀.₂₅Ti₀.₇₅O₃(001)", "structure": "perovskite", "substrate": "Ba₀.₅Sr₀.₅Zr₀.₂₅Ti₀.₇₅O₃", "face": "(001)", "method": {"program": "dft", "version": "0.2.0 for most permittivities and relaxations of superlattices", "settings": "PAW at 520 eV. Each layer is relaxed in r²SCAN as a strained bulk crystal. Its band edges are those of a dielectric-dependent hybrid, which is PBE0 with its share of exact exchange set once to the inverse of the layer's electronic permittivity in r²SCAN. r²SCAN adds the shifts from a finer k-mesh and from spin–orbit coupling. The potentials at the atoms of an r²SCAN superlattice line up the two layers, whose middles are held while the interfaces relax, and the barriers are the mean of its two interfaces'."}, "check_against_measurements": {"summary": "The barrier for holes was compared with five measured junctions (Schafranek et al., 2011; Treske et al., 2015; Baniecki et al., 2017; Kim et al., 2019; Hoffmann et al., 2026), which are too few for a verdict. Two of the five are photoemission values that their authors think 0.3 and 0.4 eV too small, and two more junctions were left out since laboratories disagree. Its mean error was 0.58 eV in a value, more than the measured values' mean size of 0.34 eV, and 0.43 eV in a change between two junctions, which beats predicting no change (0.73 eV) only through one of the five. Two barriers calculated as 1.1 eV were measured as 0.16 and 0.30 eV, and one calculated as −0.54 eV as 0.15 eV. HSE06, which hadn't been chosen beforehand, did better on the same five, with 0.37 eV in a value and 0.16 eV in a change. The barrier for electrons did worse than predicting no change, with a mean error of 1.2 eV on six junctions, whose values were derived from valence offsets and gaps, or from tunnelling fits that their authors call underestimates (Kim et al., 2017 and 2019; Cho et al., 2021). Alloys and the gaps are unchecked.", "properties": {"barrier for holes": {"bar": "missed, with too few cases, an error in a change of 0.43 eV, against a bar of 0.35 and 0.73 for predicting no change, and an error in a value of 0.58 eV, against a bar of 0.17", "least_change_taken_as_resolved": "0.75 eV"}}, "failed": {"barrier for electrons": "an error in a change of 0.83 eV, against a bar of 0.13 and 0.27 for predicting no change"}}, "warnings": "An alloy is one small ordered cell, the interfaces are undoped, and the atoms don't vibrate. Whether a layer could be grown, or would relax its strain, separate or take another structure, is untested. Each bulk layer keeps a centre of inversion, so a ferroelectric is calculated unpolarised. The superlattice's free planes can polarise. In five junctions with a titanate, barring their moves in the plane changed the r²SCAN line-up by up to 0.05 eV. Relaxed in the DFT code's r²SCAN, eleven alloys' lattice constants lay from 0.1% below to 0.8% above the interpolated ones, so an alloy's strains can be out by that much. Two B cations in equal amounts are in rock-salt order, whose gap may be far from a random alloy's. The layers share an AO plane at one interface and a BO₂ plane at the other, and the barriers are the mean of the two. Those planes leave no charge even where the cations' valences differ, so any electron gas is left out.", "definitions": "The barrier for electrons is the second layer's conduction edge less the first's, and that for holes is the first's valence edge less the second's. Of the four methods, the last is the result, and the only one that the check against measurements speaks of. The substrate only sets the lattice in the plane. Strain is positive under tension, against a lattice that in an alloy is interpolated linearly between calculated ones.", "barriers_from_the_first_layer_into_the_second_eV": {"r²SCAN": {"electrons": 0.152, "holes": -0.176}, "HSE06": {"electrons": 0.304, "holes": -0.168}, "dielectric-dependent hybrid": {"electrons": 0.234, "holes": -0.213}, "that hybrid with spin–orbit coupling": {"electrons": 0.282, "holes": -0.214}}, "calculated_alignment": "staggered (type II)", "layers": [{"material": "KTa₀.₇₅Nb₀.₂₅O₃", "is_an_ordered_model_of_an_alloy": true, "strains_along_the_cell_vectors_in_the_plane_percent": [0.25, 0.25], "principal_strains_in_the_plane_percent": [0.25, 0.25], "strain_along_the_growth_percent": -0.09, "mean_bonds_A": {"Ta–O": 1.998, "Nb–O": 2.0}, "mean_B_O_B_angles_degrees": {"in the plane": 180.0, "across the plane": 180.0}, "electronic_permittivity_r2scan": 5.12, "share_of_exact_exchange": 0.195, "orbitals_of_the_edges_r2scan": {"valence": {"O 2p": 1.0}, "conduction": {"Ta 5d": 0.438, "Nb 4d": 0.556}}, "gap_eV": {"r²SCAN": 2.28, "HSE06": 3.201, "dielectric-dependent hybrid": 3.473, "that hybrid with spin–orbit coupling": 3.424}, "structure_before_relaxing_A": {"symbols": ["O", "O", "O", "O", "O", "O", "O", "O", "O", "O", "O", "O", "Ta", "Ta", "Ta", "Nb", "K", "K", "K", "K"], "cell": [[5.659, 0.0, 0.0], [0.0, 5.659, 0.0], [0.0, 0.0, 7.971144]], "positions": [[1.273275, 1.556225, -0.199284], [4.102775, 1.273275, 0.199284], [1.556225, 4.385725, -0.199284], [4.385725, 4.102775, 0.199284], [0.282942, 0.0, 1.992786], [2.546558, 2.8295, 1.992786], [1.273275, 1.556225, 4.184857], [4.102775, 1.273275, 3.786288], [1.556225, 4.385725, 4.184857], [4.385725, 4.102775, 3.786288], [-0.282942, 0.0, 5.978358], [3.112442, 2.8295, 5.978358], [0.0, 0.0, 0.0], [2.8295, 2.8295, 0.0], [0.0, 0.0, 3.985572], [2.8295, 2.8295, 3.985572], [2.8295, 0.0, 1.992786], [0.0, 2.8295, 1.992786], [2.8295, 0.0, 5.978358], [0.0, 2.8295, 5.978358]]}, "structure_after_relaxing_A": {"symbols": ["O", "O", "O", "O", "O", "O", "O", "O", "O", "O", "O", "O", "Ta", "Ta", "Ta", "Nb", "K", "K", "K", "K"], "cell": [[5.659, 0.0, 0.0], [0.0, 5.659, 0.0], [6.7e-05, 6.7e-05, 7.976176]], "positions": [[1.414789, 1.414816, 7.976153], [4.24427, 1.414714, 4.4e-05], [1.414797, 4.244353, 7.976132], [4.244278, 4.244251, 2.3e-05], [0.000119, 9e-06, 1.993823], [2.829516, 2.829513, 1.992878], [1.413436, 1.413407, 3.988129], [4.245702, 1.413391, 3.988049], [1.413365, 4.245676, 3.988128], [4.24563, 4.24566, 3.988047], [5.658948, 5.8e-05, 5.982353], [2.829551, 2.829554, 5.983298], [-0.0, -0.0, -0.0], [2.8295, 2.8295, -0.0], [3.3e-05, 3.3e-05, 3.988088], [2.829533, 2.829533, 3.988088], [2.82952, 8e-06, 1.997233], [3.7e-05, 2.829522, 1.997225], [2.829547, 5.9e-05, 5.978944], [3e-05, 2.829545, 5.978951]]}}, {"material": "Ba₀.₅Sr₀.₅Zr₀.₂₅Ti₀.₇₅O₃", "is_an_ordered_model_of_an_alloy": true, "strains_along_the_cell_vectors_in_the_plane_percent": [0.0, 0.0], "principal_strains_in_the_plane_percent": [0.0, 0.0], "strain_along_the_growth_percent": 0.25, "mean_bonds_A": {"Zr–O": 2.072, "Ti–O": 1.98}, "mean_B_O_B_angles_degrees": {"in the plane": 177.7, "across the plane": 179.9}, "electronic_permittivity_r2scan": 5.37, "share_of_exact_exchange": 0.186, "orbitals_of_the_edges_r2scan": {"valence": {"O 2p": 0.997}, "conduction": {"Ti 3d": 0.995}}, "gap_eV": {"r²SCAN": 2.256, "HSE06": 3.337, "dielectric-dependent hybrid": 3.495, "that hybrid with spin–orbit coupling": 3.492}, "structure_before_relaxing_A": {"symbols": ["O", "O", "O", "O", "O", "O", "O", "O", "O", "O", "O", "O", "Zr", "Ti", "Ti", "Ti", "Ba", "Sr", "Ba", "Sr"], "cell": [[5.659, 0.0, 0.0], [0.0, 5.659, 0.0], [0.0, 0.0, 8.004]], "positions": [[1.273275, 1.556225, -0.200076], [4.102775, 1.273275, 0.200076], [1.556225, 4.385725, -0.200076], [4.385725, 4.102775, 0.200076], [0.282984, 0.0, 2.001], [2.546516, 2.8295, 2.001], [1.273275, 1.556225, 4.202076], [4.102775, 1.273275, 3.801924], [1.556225, 4.385725, 4.202076], [4.385725, 4.102775, 3.801924], [-0.282984, 0.0, 6.003], [3.112484, 2.8295, 6.003], [0.0, 0.0, 0.0], [2.8295, 2.8295, 0.0], [0.0, 0.0, 4.002], [2.8295, 2.8295, 4.002], [2.8295, 0.0, 2.001], [0.0, 2.8295, 2.001], [2.8295, 0.0, 6.003], [0.0, 2.8295, 6.003]]}, "structure_after_relaxing_A": {"symbols": ["O", "O", "O", "O", "O", "O", "O", "O", "O", "O", "O", "O", "Zr", "Ti", "Ti", "Ti", "Ba", "Sr", "Ba", "Sr"], "cell": [[5.659, 0.0, 0.0], [0.0, 5.659, 0.0], [0.00012, 7.9e-05, 8.023694]], "positions": [[1.408439, 1.513132, 8.024743], [4.181355, 1.444568, -0.00026], [1.477765, 4.214511, 8.023954], [4.250681, 4.145947, -0.001049], [-0.000645, -0.000533, 2.081778], [2.830593, 2.829841, 2.035337], [1.397924, 1.433022, 4.011019], [4.271504, 1.443217, 4.012084], [1.387615, 4.215862, 4.01161], [4.261196, 4.226057, 4.012676], [5.659765, 0.000611, 5.941917], [2.828527, 2.829237, 5.988358], [0.0, -0.0, 0.0], [2.8295, 2.8295, 0.0], [6e-05, 3.9e-05, 4.011847], [2.82956, 2.829539, 4.011847], [2.829394, 2.1e-05, 2.047719], [-0.000341, 2.829552, 2.07324], [2.829726, 5.7e-05, 5.975976], [0.000461, 2.829526, 5.950455]]}}], "superlattice": {"thicknesses_A": {"Ba₀.₅Sr₀.₅Zr₀.₂₅Ti₀.₇₅O₃": 22.1, "KTa₀.₇₅Nb₀.₂₅O₃": 25.9}, "atoms_held": [1, 3, 6, 8, 11, 14, 17, 20, 23, 26, 29, 31, 34, 36, 39, 42, 45, 48, 51, 53, 56, 59, 63, 66, 70, 73, 76, 79, 82, 85, 89, 92, 95, 98, 102, 105, 108, 111, 115, 118], "structure_before_relaxing_A": {"symbols": ["O", "O", "O", "O", "O", "O", "O", "O", "O", "O", "O", "O", "O", "O", "O", "O", "O", "O", "O", "O", "O", "O", "O", "O", "O", "O", "O", "O", "O", "O", "O", "O", "O", "Zr", "Zr", "Zr", "Ti", "Ti", "Ti", "Ti", "Ti", "Ti", "Ti", "Ti", "Ba", "Ba", "Ba", "Sr", "Sr", "Sr", "Ba", "Ba", "Sr", "Sr", "Sr", "O", "O", "O", "O", "O", "O", "O", "O", "O", "O", "O", "O", "O", "O", "O", "O", "O", "O", "O", "O", "O", "O", "O", "O", "O", "O", "O", "O", "O", "O", "O", "O", "O", "O", "O", "O", "O", "O", "O", "Ta", "Ta", "Ta", "Ta", "Ta", "Ta", "Ta", "Ta", "Ta", "Ta", "Nb", "Nb", "Nb", "K", "K", "K", "K", "K", "K", "K", "K", "K", "K", "K", "K", "K"], "cell": [[5.659, 0.0, 0.0], [0.0, 5.659, 0.0], [0.000548, 0.000435, 47.98773]], "positions": [[1.408319, 1.513053, 0.001049], [1.408439, 1.513132, 8.024743], [1.408559, 1.513211, 16.048437], [4.181475, 1.444647, 8.023434], [4.181595, 1.444726, 16.047128], [1.477645, 4.214432, 0.00026], [1.477765, 4.214511, 8.023954], [1.477885, 4.21459, 16.047648], [4.250801, 4.146026, 8.022645], [4.250921, 4.146105, 16.046339], [5.658355, 5.658467, 2.081778], [5.658475, 5.658546, 10.105472], [5.658595, 5.658625, 18.129166], [2.830593, 2.829841, 2.035337], [2.830713, 2.82992, 10.059031], [2.830833, 2.829999, 18.082725], [1.397924, 1.433022, 4.011019], [1.398044, 1.433101, 12.034713], [1.398164, 1.43318, 20.058407], [4.271504, 1.443217, 4.012084], [4.271624, 1.443296, 12.035778], [4.271744, 1.443375, 20.059472], [1.387615, 4.215862, 4.01161], [1.387735, 4.215941, 12.035304], [1.387855, 4.21602, 20.058998], [4.261196, 4.226057, 4.012676], [4.261316, 4.226136, 12.03637], [4.261436, 4.226215, 20.060064], [0.000765, 0.000611, 5.941917], [0.000885, 0.00069, 13.965611], [2.828527, 2.829237, 5.988358], [2.828647, 2.829316, 14.012052], [2.828767, 2.829395, 22.035746], [0.0, 0.0, -0.0], [0.00012, 7.9e-05, 8.023694], [0.00024, 0.000158, 16.047388], [2.82962, 2.829579, 8.023694], [2.82974, 2.829658, 16.047388], [6e-05, 3.9e-05, 4.011847], [0.00018, 0.000118, 12.035541], [0.0003, 0.000197, 20.059235], [2.82956, 2.829539, 4.011847], [2.82968, 2.829618, 12.035541], [2.8298, 2.829697, 20.059235], [2.829394, 2.1e-05, 2.047719], [2.829514, 0.0001, 10.071413], [2.829634, 0.000179, 18.095107], [5.658659, 2.829552, 2.07324], [5.658779, 2.829631, 10.096934], [5.658899, 2.82971, 18.120628], [2.829726, 5.7e-05, 5.975976], [2.829846, 0.000136, 13.99967], [0.000461, 2.829526, 5.950455], [0.000581, 2.829605, 13.974149], [0.000701, 2.829684, 21.997843], [1.415069, 1.414983, 24.059179], [1.415136, 1.41505, 32.035355], [1.415203, 1.415117, 40.011531], [4.244617, 1.414948, 24.059246], [4.244684, 1.415015, 32.035422], [4.244751, 1.415082, 40.011598], [4.24427, 1.414714, 4.4e-05], [1.415077, 4.24452, 24.059158], [1.415144, 4.244587, 32.035334], [1.415211, 4.244654, 40.01151], [4.244625, 4.244485, 24.059225], [4.244692, 4.244552, 32.035401], [4.244759, 4.244619, 40.011577], [4.244278, 4.244251, 2.3e-05], [0.000466, 0.000243, 26.053025], [0.000533, 0.00031, 34.029201], [0.0006, 5.659377, 42.005377], [2.829863, 2.829747, 26.05208], [2.82993, 2.829814, 34.028256], [2.829997, 2.829881, 42.004432], [1.413783, 1.413641, 28.047331], [1.41385, 1.413708, 36.023507], [1.413917, 1.413775, 43.999683], [4.246049, 1.413625, 28.047251], [4.246116, 1.413692, 36.023427], [4.246183, 1.413759, 43.999603], [1.413712, 4.24591, 28.04733], [1.413779, 4.245977, 36.023506], [1.413846, 4.246044, 43.999682], [4.245977, 4.245894, 28.047249], [4.246044, 4.245961, 36.023425], [4.246111, 4.246028, 43.999601], [5.659228, 0.000225, 22.065379], [5.659295, 0.000292, 30.041555], [5.659362, 0.000359, 38.017731], [5.659429, 0.000426, 45.993907], [2.829898, 2.829788, 30.0425], [2.829965, 2.829855, 38.018676], [2.830032, 2.829922, 45.994852], [0.000347, 0.000234, 24.059202], [0.000414, 0.000301, 32.035378], [0.000481, 0.000368, 40.011554], [2.829847, 2.829734, 24.059202], [2.829914, 2.829801, 32.035378], [2.829981, 2.829868, 40.011554], [2.8295, 2.8295, -0.0], [0.00038, 0.000267, 28.04729], [0.000447, 0.000334, 36.023466], [0.000514, 0.000401, 43.999642], [2.82988, 2.829767, 28.04729], [2.829947, 2.829834, 36.023466], [2.830014, 2.829901, 43.999642], [2.829867, 0.000242, 26.056435], [2.829934, 0.000309, 34.032611], [2.830001, 5.659376, 42.008787], [0.000384, 2.829756, 26.056427], [0.000451, 2.829823, 34.032603], [0.000518, 2.82989, 42.008779], [2.829827, 0.000226, 22.06197], [2.829894, 0.000293, 30.038146], [2.829961, 0.00036, 38.014322], [2.830028, 0.000427, 45.990498], [0.000377, 2.829779, 30.038153], [0.000444, 2.829846, 38.014329], [5.659511, 2.829913, 45.990505]]}, "structure_after_relaxing_A": {"symbols": ["O", "O", "O", "O", "O", "O", "O", "O", "O", "O", "O", "O", "O", "O", "O", "O", "O", "O", "O", "O", "O", "O", "O", "O", "O", "O", "O", "O", "O", "O", "O", "O", "O", "Zr", "Zr", "Zr", "Ti", "Ti", "Ti", "Ti", "Ti", "Ti", "Ti", "Ti", "Ba", "Ba", "Ba", "Sr", "Sr", "Sr", "Ba", "Ba", "Sr", "Sr", "Sr", "O", "O", "O", "O", "O", "O", "O", "O", "O", "O", "O", "O", "O", "O", "O", "O", "O", "O", "O", "O", "O", "O", "O", "O", "O", "O", "O", "O", "O", "O", "O", "O", "O", "O", "O", "O", "O", "O", "O", "Ta", "Ta", "Ta", "Ta", "Ta", "Ta", "Ta", "Ta", "Ta", "Ta", "Nb", "Nb", "Nb", "K", "K", "K", "K", "K", "K", "K", "K", "K", "K", "K", "K", "K"], "cell": [[5.659, 0.0, 0.0], [0.0, 5.659, 0.0], [0.000548, 0.000435, 47.98773]], "positions": [[1.384778, 1.516647, 0.143602], [1.408439, 1.513132, 8.024743], [1.427665, 1.499188, 16.051106], [4.181475, 1.444647, 8.023434], [4.198059, 1.461047, 16.0537], [1.490258, 4.250335, 0.110078], [1.477765, 4.214511, 8.023954], [1.469299, 4.201407, 16.050144], [4.250801, 4.146026, 8.022645], [4.2392, 4.157722, 16.050304], [0.019004, 5.65601, 2.11011], [5.658475, 5.658546, 10.105472], [0.021403, 5.658473, 18.14637], [2.859646, 2.831087, 2.075203], [2.830713, 2.82992, 10.059031], [2.862923, 2.830855, 18.098375], [1.438845, 1.452272, 4.044146], [1.398044, 1.433101, 12.034713], [1.427785, 1.470972, 20.071762], [4.312096, 1.430005, 4.04259], [4.271624, 1.443296, 12.035778], [4.332646, 1.426065, 20.068656], [1.425201, 4.192933, 4.04446], [1.387735, 4.215941, 12.035304], [1.425749, 4.185156, 20.072854], [4.298112, 4.242335, 4.04579], [4.261316, 4.226136, 12.03637], [4.32979, 4.23476, 20.069142], [0.02442, 0.000682, 5.957998], [0.000885, 0.00069, 13.965611], [2.858644, 2.828856, 6.012691], [2.828647, 2.829316, 14.012052], [2.877887, 2.829644, 22.075197], [5.649653, 0.000786, 47.969079], [0.00012, 7.9e-05, 8.023694], [5.650765, 5.65895, 16.066002], [2.82962, 2.829579, 8.023694], [2.81822, 2.830006, 16.028321], [5.547458, 0.00056, 4.018586], [0.00018, 0.000118, 12.035541], [5.528598, 5.660385, 20.094857], [2.71067, 2.829587, 4.055789], [2.82968, 2.829618, 12.035541], [2.683931, 2.83138, 20.025902], [2.800473, 0.00097, 2.101098], [2.829514, 0.0001, 10.071413], [2.796897, 0.000769, 18.131435], [5.602298, 2.829311, 2.1252], [5.658779, 2.829631, 10.096934], [5.583196, 2.828185, 18.120669], [2.806021, 0.00027, 6.000858], [2.829846, 0.000136, 13.99967], [5.602342, 2.828944, 5.983997], [0.000581, 2.829605, 13.974149], [5.586368, 2.829679, 21.924443], [1.413185, 1.433429, 24.01234], [1.415136, 1.41505, 32.035355], [1.427677, 1.417775, 40.00068], [4.28165, 1.433394, 24.017232], [4.244684, 1.415015, 32.035422], [4.254637, 1.415364, 40.004627], [4.164599, 1.409847, 0.106699], [1.413959, 4.228217, 24.012092], [1.415144, 4.244587, 32.035334], [1.427586, 4.242287, 40.000423], [4.281991, 4.227104, 24.016706], [4.244692, 4.244552, 32.035401], [4.254596, 4.24481, 40.00447], [4.267198, 4.147771, 0.131246], [0.024062, 0.000708, 26.037906], [0.000533, 0.00031, 34.029201], [0.02463, 0.000367, 41.978518], [2.846761, 2.830347, 26.037793], [2.82993, 2.829814, 34.028256], [2.839197, 2.830579, 41.994001], [1.444391, 1.414753, 28.036444], [1.41385, 1.413708, 36.023507], [1.440171, 1.420738, 43.973985], [4.276971, 1.411193, 28.036263], [4.246116, 1.413692, 36.023427], [4.262064, 1.417112, 43.974307], [1.44458, 4.245484, 28.036493], [1.413779, 4.245977, 36.023506], [1.438239, 4.238081, 43.974269], [4.277012, 4.249036, 28.03633], [4.246044, 4.245961, 36.023425], [4.2601, 4.245777, 43.976475], [0.02215, 0.000872, 22.079186], [0.014715, 0.000435, 30.037099], [5.659362, 0.000359, 38.017731], [0.0303, 0.00285, 45.912555], [2.839372, 2.829882, 30.040005], [2.829965, 2.829855, 38.018676], [2.830798, 2.828831, 46.008017], [5.619343, 0.000907, 24.036918], [0.000414, 0.000301, 32.035378], [5.60728, 0.000725, 40.004216], [2.785732, 2.830439, 24.008044], [2.829914, 2.829801, 32.035378], [2.777327, 2.83025, 39.997218], [2.818614, 2.830735, 47.975936], [5.572281, 0.000615, 28.041024], [0.000447, 0.000334, 36.023466], [5.557072, 0.000758, 43.976861], [2.737693, 2.830085, 28.026809], [2.829947, 2.829834, 36.023466], [2.727577, 2.829895, 43.964851], [2.804268, 0.000798, 26.037555], [2.829934, 0.000309, 34.032611], [2.794245, 0.000588, 41.984822], [5.62745, 2.830331, 26.050347], [0.000451, 2.829823, 34.032603], [5.619547, 2.830399, 41.985806], [2.792299, 0.00079, 21.980471], [2.81255, 0.000396, 30.037636], [2.829961, 0.00036, 38.014322], [2.802792, 0.000919, 45.96721], [5.637732, 2.829968, 30.037642], [0.000444, 2.829846, 38.014329], [5.627442, 2.830006, 45.975134]]}}, "run_times": ["r²SCAN relaxation of a strained layer in the DFT code, 4 runs (20 atoms): 49 to 105 s each on 16 vCPUs (AMD EPYC, Intel Xeon).", "r²SCAN bands and permittivity of a strained layer in the DFT code (20 atoms): 459 s on 16 vCPUs (Intel Xeon).", "r²SCAN, HSE06, dielectric-dependent hybrid and spin–orbit levels of a strained layer in the DFT code, 2 runs (20 atoms): 206 to 267 s each on 16 vCPUs (Intel Xeon).", "r²SCAN bands and permittivity of a strained layer in the DFT code (20 atoms): 214 s on 16 vCPUs (Intel Xeon).", "r²SCAN relaxation of the superlattice (120 atoms): 466 s on 16 vCPUs (Intel Xeon).", "r²SCAN relaxation of the superlattice (120 atoms): 251 s on 16 vCPUs (Intel Xeon)."]}